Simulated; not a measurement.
{"material": "amorphous SiO₂/largely crystalline HfO₂ with an oxide layer of 75% Ga and 25% Te", "family": "dipole layers between amorphous silica and largely crystalline hafnia", "design": {"dopant": "Te", "codopant": "Ga", "share": 75}, "added_cations_1e14_per_cm2": {"Ga": 5.44, "Te": 1.81}, "method": "Learned potentials made this structure. NEP89 quenched the two films, and PET-MAD relaxed them, and then, with every mass set to 25 u, melted the middle of the stack at 5000 K, held it at 3200 K for 4.5 ps, cooled it to 1400 K in 9 ps and then to 100 K, and relaxed it. r²SCAN at 500 eV (PAW, Γ point, dipole correction) then relaxed it for up to 12 steps, towards 0.12 eV/Å. Atoms tagged 0 stayed where the potentials put them, and those tagged 2 moved as one body. The undoped stacks' and crystalline oxides' values were calculated beforehand in the DFT code, with the same PAW files. A threshold shift is the vacuum step of a blank, which is the same stack with a layer of HfO₂, less this stack's.", "check_against_measurements": "This method missed its check: for six elements, differences between mean shifts were 0.32 V off, where 0.25 was allowed and predicting no change gives 0.44. That supports a large change's direction, and not its size. The other quantities are unchecked. No measured shift was compared for Ga. No measured shift was compared for Te.", "limits": "There is no silicon channel, gate metal or fixed charge, and the layer was put at the interface by hand. The potentials have no explicit long-range electrostatics. PET-MAD's energies favour large dipoles more than r²SCAN's do, so it probably exaggerates differences between layers. The slab's free faces can set its gap. The melt's height is fixed by an assumed volume for each oxide, which the added thickness mostly repeats.", "note": "This is one small glass. Its step scatters from glass to glass by 0.6 to 1.2 V, depending on the layer, so only the mean of many is a prediction. A state's shares are as the DFT code divides it among the atoms, and another division would give other shares.", "zero_of_the_shifts": "The blank only adds HfO₂ to HfO₂, which should shift nothing, yet its vacuum step lies 0.26 ± 0.05 V from that of the stack with no layer, for an unknown cause. So the zero of these shifts is unsure by about that much, and those from the blank were mostly more negative than the measured ones. This layer's mean shift is negative from the blank and positive from the stack with no layer, so the calculation doesn't show which way it moves a threshold.", "threshold_shift_of_all_cells_V": {"mean": -0.071, "standard_error": 0.067, "cells": 128, "mean_from_the_stack_with_no_layer": 0.193}, "r2SCAN": {"vacuum_step_hafnia_less_silica_eV": -0.626, "slab_gap_eV": 3.53, "highest_filled_state_shares": {"Si": 0.0, "O": 0.95, "Hf": 0.05, "Ga": 0.0, "Te": 0.0}, "lowest_empty_state_shares": {"Si": 0.0, "O": 0.48, "Hf": 0.08, "Ga": 0.05, "Te": 0.39}, "threshold_shift_V": -0.77, "largest_force_left_eV_per_angstrom": 0.103, "dopants": {"Ga": {"effective_coordination_number": 4.03, "oxygen_bond_angstrom": 1.867, "share_of_its_oxygens_on_Si": 0.0, "share_of_its_oxygens_on_Hf": 0.91}, "Te": {"effective_coordination_number": 3.4, "oxygen_bond_angstrom": 1.919, "share_of_its_oxygens_on_Si": 0.14, "share_of_its_oxygens_on_Hf": 0.71}}, "Si_O_Si_bridges": 44, "oxygens_on_one_Si": 8, "O_O_bonds": 0}, "structure_from_the_learned_potentials": {"cell_angstrom": [10.5, 10.5, 29.0], "elements": "Si O O Si O O O O O O O O O O Si O O O O Si O Si O Si O O O Si O O Si O Si Si O O O O O Si O O Si Si Si Si Si O O O O O O Si Si O O O Si Si Si Si O O O O O O Si Si O O O O Hf O O Hf Hf O O Hf O O O O O Hf Hf O O Hf Hf O O Hf O O O O O Hf O O O Hf Hf Hf O O Hf O O O Hf O O O O O O O O Hf O Hf Hf Hf Hf O O O O O O O O Hf Hf Hf Hf O O O O O O O Ga O O O O O Ga Te Ga O O Ga Te O Ga Ga O", "tags": "100111110011010010000000101011011001100100010100000110010011110011111001221221222221111112221121211121212221121212221122112211212111221212221111111111111111111111111", "positions_angstrom": [[5.687, 5.334, 10.0], [6.033, 1.217, 6.348], [3.886, 8.082, 8.664], [4.966, 4.444, 12.821], [1.102, 1.01, 12.052], [0.924, 6.286, 11.872], [10.246, 0.133, 9.92], [7.138, 4.673, 10.303], [4.447, 2.524, 8.074], [1.002, 2.716, 5.311], [1.21, 6.632, 15.177], [7.836, 2.228, 11.344], [8.086, 0.843, 8.033], [1.388, 7.844, 9.738], [3.244, 1.565, 8.604], [6.092, 9.52, 7.88], [1.403, 3.651, 11.577], [9.304, 9.105, 8.082], [6.905, 5.936, 6.076], [1.547, 9.244, 5.915], [5.449, 5.414, 8.327], [9.769, 4.477, 8.543], [0.288, 3.91, 7.443], [2.596, 6.413, 6.038], [6.41, 0.447, 12.532], [10.462, 9.365, 5.635], [7.752, 10.222, 10.276], [6.982, 0.121, 7.05], [6.194, 5.517, 13.236], [4.766, 4.539, 11.158], [2.14, 1.703, 5.926], [9.385, 4.398, 11.715], [4.792, 8.012, 11.323], [4.805, 9.402, 8.851], [7.857, 9.764, 5.982], [9.036, 3.278, 9.327], [3.19, 7.689, 11.564], [8.753, 5.523, 7.853], [1.642, 5.239, 5.44], [2.166, 2.218, 11.538], [5.622, 3.816, 6.175], [9.032, 7.354, 6.019], [8.516, 5.862, 6.289], [7.72, 0.626, 11.657], [4.952, 2.414, 6.524], [0.024, 10.391, 11.505], [9.152, 8.893, 6.447], [4.192, 6.049, 6.018], [2.104, 0.169, 5.374], [2.278, 7.878, 5.333], [9.487, 4.816, 5.428], [2.672, 1.922, 10.046], [0.783, 8.993, 11.955], [5.515, 5.344, 6.691], [2.284, 7.912, 8.415], [5.05, 9.374, 10.451], [2.138, 6.531, 7.593], [2.01, 1.713, 7.562], [8.86, 10.33, 9.074], [1.593, 7.68, 11.325], [0.386, 4.879, 11.226], [8.294, 3.632, 10.734], [3.814, 0.082, 8.442], [1.738, 9.137, 7.518], [0.225, 5.195, 9.65], [9.154, 0.133, 12.34], [5.589, 6.864, 10.502], [3.631, 9.941, 13.341], [4.613, 8.808, 14.066], [0.465, 4.179, 5.853], [3.65, 2.209, 5.576], [5.413, 8.174, 12.79], [7.316, 10.121, 23.623], [2.068, 3.11, 23.64], [7.368, 8.377, 19.429], [2.068, 10.115, 23.628], [4.512, 6.607, 23.689], [1.882, 0.227, 14.21], [5.94, 3.11, 22.149], [9.756, 3.114, 23.686], [7.316, 3.118, 23.616], [0.695, 10.116, 22.156], [9.757, 6.617, 23.68], [0.12, 8.367, 17.787], [7.964, 0.876, 15.354], [3.79, 7.701, 14.859], [3.7, 6.331, 19.884], [4.96, 2.88, 18.291], [7.391, 4.872, 19.628], [2.068, 6.617, 23.639], [4.512, 3.105, 23.684], [0.698, 3.116, 22.165], [2.216, 5.134, 19.546], [3.694, 4.938, 13.676], [10.081, 4.865, 21.871], [4.911, 1.195, 13.643], [2.104, 8.363, 21.677], [1.032, 10.465, 19.815], [1.545, 2.064, 17.712], [5.276, 8.452, 18.227], [7.352, 8.364, 21.671], [3.198, 5.867, 15.398], [10.079, 8.366, 21.865], [0.793, 6.518, 20.032], [2.107, 4.868, 21.683], [8.61, 8.365, 23.253], [3.36, 1.358, 23.262], [7.701, 1.296, 19.541], [0.621, 4.921, 18.129], [7.354, 4.873, 21.667], [2.279, 1.536, 19.589], [4.511, 10.108, 23.687], [7.674, 9.037, 17.556], [9.757, 10.115, 23.679], [8.607, 1.365, 23.25], [7.351, 1.366, 21.665], [8.737, 9.96, 19.791], [5.967, 4.749, 18.23], [10.08, 1.368, 21.866], [4.824, 1.358, 21.865], [8.548, 6.546, 19.124], [3.425, 3.356, 19.481], [4.83, 4.861, 21.874], [3.36, 8.357, 23.262], [6.264, 2.989, 20.052], [4.785, 6.509, 18.305], [8.608, 4.865, 23.254], [7.619, 9.431, 15.625], [5.942, 10.111, 22.154], [0.899, 3.078, 20.046], [5.237, 5.887, 16.042], [3.056, 5.934, 17.476], [2.104, 1.37, 21.677], [4.828, 8.359, 21.871], [8.633, 3.227, 19.301], [7.317, 6.616, 23.633], [6.244, 10.15, 20.009], [0.698, 6.616, 22.162], [5.946, 6.611, 22.159], [3.363, 4.858, 23.267], [10.364, 3.102, 18.259], [0.65, 1.579, 15.063], [5.58, 9.86, 14.902], [5.556, 3.047, 13.403], [3.342, 1.986, 12.571], [7.068, 7.552, 14.892], [9.421, 8.98, 15.107], [3.912, 0.914, 18.603], [9.513, 1.545, 15.87], [9.598, 6.229, 16.519], [6.258, 6.649, 19.987], [9.506, 1.088, 17.866], [3.32, 1.276, 15.131], [6.385, 1.286, 17.995], [10.271, 6.617, 18.44], [6.822, 5.747, 15.027], [5.264, 10.253, 18.406], [1.625, 9.386, 15.474], [9.592, 3.434, 16.353], [10.213, 9.958, 18.656], [10.437, 5.039, 15.286], [1.691, 4.223, 15.573], [2.431, 2.56, 16.128], [0.322, 8.18, 15.889], [4.04, 3.328, 16.647]]}, "structure_after_r2SCAN": {"cell_angstrom": [10.5, 10.5, 29.0], "elements": "Si O O Si O O O O O O O O O O Si O O O O Si O Si O Si O O O Si O O Si O Si Si O O O O O Si O O Si Si Si Si Si O O O O O O Si Si O O O Si Si Si Si O O O O O O Si Si O O O O Hf O O Hf Hf O O Hf O O O O O Hf Hf O O Hf Hf O O Hf O O O O O Hf O O O Hf Hf Hf O O Hf O O O Hf O O O O O O O O Hf O Hf Hf Hf Hf O O O O O O O O Hf Hf Hf Hf O O O O O O O Ga O O O O O Ga Te Ga O O Ga Te O Ga Ga O", "tags": "100111110011010010000000101011011001100100010100000110010011110011111001221221222221111112221121211121212221121212221122112211212111221212221111111111111111111111111", "positions_angstrom": [[5.725, 5.389, 9.979], [6.033, 1.217, 6.348], [3.886, 8.082, 8.664], [5.083, 4.58, 12.75], [1.145, 1.067, 12.011], [0.919, 6.333, 11.866], [10.273, 0.18, 9.888], [7.192, 4.76, 10.288], [4.447, 2.524, 8.074], [1.002, 2.716, 5.311], [1.431, 6.856, 15.033], [7.833, 2.28, 11.316], [8.086, 0.843, 8.033], [1.395, 7.843, 9.735], [3.244, 1.565, 8.604], [6.092, 9.52, 7.88], [1.433, 3.719, 11.531], [9.304, 9.105, 8.082], [6.905, 5.936, 6.076], [1.547, 9.244, 5.915], [5.449, 5.414, 8.327], [9.769, 4.477, 8.543], [0.288, 3.91, 7.443], [2.596, 6.413, 6.038], [6.459, 0.499, 12.49], [10.462, 9.365, 5.635], [7.785, 10.236, 10.266], [6.982, 0.121, 7.05], [6.349, 5.632, 13.078], [4.812, 4.575, 11.101], [2.14, 1.703, 5.926], [9.409, 4.422, 11.715], [4.801, 8.059, 11.326], [4.805, 9.402, 8.851], [7.857, 9.764, 5.982], [9.043, 3.284, 9.33], [3.199, 7.74, 11.571], [8.753, 5.523, 7.853], [1.642, 5.239, 5.44], [2.196, 2.294, 11.525], [5.622, 3.816, 6.175], [9.032, 7.354, 6.019], [8.516, 5.862, 6.289], [7.763, 0.678, 11.619], [4.952, 2.414, 6.524], [0.061, 10.445, 11.479], [9.152, 8.893, 6.447], [4.192, 6.049, 6.018], [2.104, 0.169, 5.374], [2.278, 7.878, 5.333], [9.487, 4.816, 5.428], [2.718, 1.949, 10.052], [0.796, 9.041, 11.908], [5.515, 5.344, 6.691], [2.284, 7.912, 8.415], [5.05, 9.415, 10.445], [2.138, 6.531, 7.593], [2.01, 1.713, 7.562], [8.884, 10.343, 9.065], [1.603, 7.722, 11.324], [0.392, 4.928, 11.21], [8.308, 3.682, 10.73], [3.814, 0.082, 8.442], [1.738, 9.137, 7.518], [0.213, 5.228, 9.636], [9.195, 0.216, 12.303], [5.594, 6.918, 10.484], [3.742, 10.115, 13.292], [4.707, 8.987, 14.041], [0.465, 4.179, 5.853], [3.65, 2.209, 5.576], [5.438, 8.254, 12.777], [7.613, 10.481, 23.427], [2.365, 3.47, 23.444], [7.64, 8.725, 19.23], [2.365, 10.475, 23.432], [4.808, 6.967, 23.493], [2.013, 0.491, 14.145], [6.237, 3.47, 21.953], [10.052, 3.474, 23.49], [7.612, 3.477, 23.42], [0.992, 10.475, 21.96], [10.054, 6.977, 23.484], [0.353, 8.687, 17.626], [8.125, 1.135, 15.174], [3.895, 7.929, 14.889], [3.976, 6.687, 19.737], [5.225, 3.246, 18.088], [7.653, 5.219, 19.437], [2.365, 6.977, 23.443], [4.808, 3.465, 23.488], [0.994, 3.476, 21.969], [2.497, 5.483, 19.349], [3.835, 5.14, 13.581], [10.378, 5.225, 21.675], [5.018, 1.332, 13.62], [2.401, 8.723, 21.481], [1.286, 10.819, 19.624], [1.769, 2.354, 17.549], [5.557, 8.806, 18.056], [7.649, 8.724, 21.476], [3.4, 6.042, 15.327], [10.376, 8.726, 21.669], [1.087, 6.87, 19.842], [2.404, 5.227, 21.488], [8.907, 8.725, 23.058], [3.657, 1.718, 23.066], [7.971, 1.65, 19.341], [0.847, 5.267, 17.932], [7.651, 5.233, 21.471], [2.557, 1.874, 19.407], [4.808, 10.467, 23.491], [7.957, 9.333, 17.336], [10.054, 10.475, 23.483], [8.904, 1.725, 23.054], [7.648, 1.726, 21.469], [8.997, 10.298, 19.591], [6.221, 5.11, 18.04], [10.376, 1.728, 21.67], [5.121, 1.718, 21.669], [8.814, 6.891, 18.96], [3.696, 3.694, 19.277], [5.126, 5.221, 21.678], [3.657, 8.717, 23.066], [6.527, 3.346, 19.842], [5.041, 6.875, 18.163], [8.904, 5.225, 23.058], [7.842, 9.664, 15.411], [6.238, 10.471, 21.958], [1.179, 3.43, 19.849], [5.479, 6.181, 15.853], [3.307, 6.184, 17.386], [2.401, 1.73, 21.481], [5.125, 8.719, 21.675], [8.908, 3.58, 19.137], [7.614, 6.976, 23.437], [6.516, 10.516, 19.804], [0.995, 6.976, 21.966], [6.243, 6.971, 21.963], [3.66, 5.218, 23.071], [10.62, 3.448, 18.085], [0.772, 1.85, 14.92], [5.711, 10.033, 14.844], [5.638, 3.176, 13.332], [3.335, 2.097, 12.605], [7.321, 7.771, 14.644], [9.642, 9.229, 14.888], [4.182, 1.279, 18.402], [9.638, 1.872, 15.727], [9.81, 6.553, 16.317], [6.525, 7.0, 19.791], [9.712, 1.436, 17.701], [3.499, 1.463, 15.121], [6.649, 1.65, 17.791], [10.528, 6.953, 18.293], [7.027, 5.985, 14.828], [5.532, 10.611, 18.203], [1.784, 9.631, 15.379], [9.757, 3.762, 16.196], [10.475, 10.3, 18.463], [10.631, 5.32, 15.116], [1.854, 4.465, 15.459], [2.667, 2.846, 15.998], [0.494, 8.397, 15.732], [4.261, 3.697, 16.436]]}, "run_times": ["melt and quench of 2 cells with the learned potential PET-MAD, 64 runs (165 atoms): 2,039 to 6,008 s each on 4 vCPUs (AMD EPYC, Intel Xeon).", "r²SCAN relaxation, 128 runs (165 atoms): 120 to 684 s each on 16 vCPUs (AMD EPYC, Intel Xeon).", "HSE06 single point, 4 runs (165 atoms): 611 to 783 s each on 16 vCPUs (AMD EPYC)."]}